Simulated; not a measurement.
{"material": "VNi2", "space_group": "Immm (71)", "method": "Plane-wave PAW DFT in our DFT code, on a perfect, fully ordered crystal, which may really be disordered, or stable only at another pressure or temperature. The main method, r²SCAN, relaxed it at 0 K within its space group, and searched its primitive cell for a lower electronic or magnetic state. Its Fermi surface is in r²SCAN, PBEsol, LAK (the meta-GGA of Lebeda, Aschebrock and Kümmel) and HSE06, all from that structure and any moments, with no further search. Spin–orbit coupling is left out unless it's named. The interpolated bands were cut into sheets at a row of energies, for a thermal mean at 295 K, and Chambers's formula was summed over the electrons' semiclassical orbits on them, without magnetic breakdown. Except in any section on phonons, the scattering isn't calculated. Every state is assumed to have either the same mean free path λ or the same relaxation time, whose size then cancels from the weak-field Hall coefficient.", "definitions": "The Hall tensor R is that of E = (R B) × J, and is negative for electrons. Its mean is a third of its trace. The Hall density is 1/|eR|, from that mean, and counts the carriers only for a single round pocket. ρλ is the resistivity times an equal path, and its mean is that of the mean conductivity. The Hall mobility is the size of the mean R over the mean resistivity, so in an anisotropic metal it mixes directions. It's left out where the anisotropy is extreme, or puts it above the mobility for every choice of axes. The ballistic conductance is per area of the named plane. x lies along a, y in the plane of a and b, and z at right angles to both.", "tests": "Our tests, as shares of a Hall tensor's largest component (or of 0.5e-10 m³/C, if that is more), for assumed scattering: in the main method, finer meshes and sheets moved about 4,000 metals' tensors at 0 K by a median 0.3%, about one in 100 by over 10%, and the worst by 56%. Our own sum over the triangles stands in for the orbits where the usual sheets failed, where ρλ differs over tenfold between directions, or where the tensors at 0 and 295 K lie very far apart. In PBEsol, VASP with BoltzTraP2 repeated 131 cells of up to 8 atoms within a median 2.5% for equal paths and 5% for equal times, though a tenth were over about 20% off, and the worst 73%. The finer settings moved the mean transverse magnetoresistance at 100 T nm by a median 0.3% of itself and up to 20%, where it's over 0.001%. HSE06's k-mesh is twice as coarse as the others', and neither it nor the phonons' meshes were tested.", "lab_check": "Our Hall coefficients missed their lab check, which was fixed beforehand for equal paths. In 15 nonmagnetic compounds at room temperature, two of them silicides and none an aluminide, the main method's differed from the measured ones by a median 59%, with one sign wrong, and 5 of 14 elements' signs were wrong too. For equal times the compounds' differed by 57%, with no sign wrong. With the phonons' own scattering they differed by 39%, with no sign wrong, in the 14 that gave a value. Most of the measurements are of films or were read off figures, and three doubtful ones were left out. Other studies of three of our worst misses, which we looked for only afterwards, differ from those used by up to tenfold and lie nearer to ours, so these figures may overstate our errors up to twofold.", "doubts": ["Some of these results are doubtful; see the notes after them."], "with_the_phonons'_scattering": {"method": "The linearised Boltzmann equation was solved at 295 K, at each functional's own 0 K lattice and without spin–orbit coupling, with harmonic phonons and their couplings from density-functional perturbation theory. It leaves out thermal expansion, anharmonicity, defects and all other scattering. The mean free path is ρλ over the resistivity, averaged over three axes.", "by_method": {"r²SCAN": {"Hall_coefficient_1e-10_m3_C": {"field along a": 1.39, "field along b": 0.715, "field along c": 1.85, "mean": 1.32}, "resistivity_uohm_cm": {"along a": 9.44, "along b": 13.2, "along c": 41.8, "mean": 14.6}, "mean_free_path_nm": 4.72, "Hall_mobility_cm2_V_s": 9.1, "cell_lengths_A": [2.502, 3.533, 7.534]}, "PBEsol": {"Hall_coefficient_1e-10_m3_C": {"field along a": 1.31, "field along b": 0.422, "field along c": 1.59, "mean": 1.11}, "resistivity_uohm_cm": {"along a": 9.02, "along b": 12.2, "along c": 38.1, "mean": 13.7}, "mean_free_path_nm": 4.88, "Hall_mobility_cm2_V_s": 8.1, "cell_lengths_A": [2.496, 3.521, 7.505]}, "RPBE": {"Hall_coefficient_1e-10_m3_C": {"field along a": 1.54, "field along b": 0.586, "field along c": 1.72, "mean": 1.28}, "resistivity_uohm_cm": {"along a": 11.1, "along b": 14.7, "along c": 45.8, "mean": 16.7}, "mean_free_path_nm": 4.19, "Hall_mobility_cm2_V_s": 7.7, "cell_lengths_A": [2.561, 3.585, 7.684]}}, "the_resistivity's_lab_check": "This method missed its lab check. At room temperature the main method differed from the measured phonon-limited resistivities of 10 compounds by a factor of 1.6 on average (7 too low). Studies of one compound can differ by 70%. It differed from 16 less certain values, most of which include defects' resistance, by a factor of 1.9 on average (15 too low)."}, "Hall_coefficient_at_295_K_for_assumed_scattering_1e-10_m3_C": {"r²SCAN": {"equal_mean_free_paths": {"field along a": 0.54, "field along b": -0.248, "field along c": 0.774, "mean": 0.355}, "equal_relaxation_times": {"field along a": 1.63, "field along b": -0.416, "field along c": 0.813, "mean": 0.677}}, "PBEsol": {"equal_mean_free_paths": {"field along a": 0.955, "field along b": -0.232, "field along c": 0.743, "mean": 0.489}, "equal_relaxation_times": {"field along a": 1.56, "field along b": -0.53, "field along c": 0.746, "mean": 0.591}}, "LAK": {"equal_mean_free_paths": {"field along a": 0.527, "field along b": -0.249, "field along c": 0.75, "mean": 0.342}, "equal_relaxation_times": {"field along a": 2.0, "field along b": -0.301, "field along c": 0.854, "mean": 0.85}}, "HSE06": {"equal_mean_free_paths": {"field along a": 0.4, "field along b": -0.297, "field along c": 0.577, "mean": 0.227}, "equal_relaxation_times": {"field along a": 0.919, "field along b": -0.624, "field along c": 0.614, "mean": 0.303}}}, "its_mean_for_equal_paths": {"sign": "All 4 methods with a value have it positive, though they share that assumption.", "range_across_methods_1e-10_m3_C": 0.262, "as_percent_of_their_mean_size": 74.0}, "from_that_mean": {"r²SCAN": {"sign": "as of holes", "Hall_density_1e22_per_cm3": 17.6, "Hall_density_per_atom": 1.95, "Hall_mobility_for_each_nm_of_path_cm2_V_s": 0.52}, "PBEsol": {"sign": "as of holes", "Hall_density_1e22_per_cm3": 12.8, "Hall_density_per_atom": 1.42, "Hall_mobility_for_each_nm_of_path_cm2_V_s": 0.725}, "LAK": {"sign": "as of holes", "Hall_density_1e22_per_cm3": 18.2, "Hall_density_per_atom": 2.02, "Hall_mobility_for_each_nm_of_path_cm2_V_s": 0.492}, "HSE06": {"sign": "as of holes", "Hall_density_1e22_per_cm3": 27.5, "Hall_density_per_atom": 3.05, "Hall_mobility_for_each_nm_of_path_cm2_V_s": 0.342}}, "by_band_in_r²SCAN_for_equal_paths": {"about": "The bands near the Fermi level, upwards in energy, but for those with next to no part. Two that a screw axis sticks together on a face of the zone count as one.", "bands": [{"percent_of_the_conductivity": 8.9, "part_of_the_mean_Hall_coefficient_1e-10_m3_C": 0.298}, {"percent_of_the_conductivity": 21.1, "part_of_the_mean_Hall_coefficient_1e-10_m3_C": 0.274}, {"percent_of_the_conductivity": 42.3, "part_of_the_mean_Hall_coefficient_1e-10_m3_C": -0.077}, {"percent_of_the_conductivity": 27.6, "part_of_the_mean_Hall_coefficient_1e-10_m3_C": -0.14}]}, "magnetoresistance": {"about": "The rise of the resistivity in a field, in % and to no finer than 0.001, for equal paths. It depends only on the field times the path. A mean is over fields and currents along x, y and z. These values have no lab check.", "transverse_mean": {"r²SCAN": {"100 T nm": 0.4, "1000 T nm": 16.0}, "PBEsol": {"100 T nm": 0.48, "1000 T nm": 17.0}, "LAK": {"100 T nm": 0.38, "1000 T nm": 16.0}, "HSE06": {"100 T nm": 0.52, "1000 T nm": 18.0}}, "longitudinal_mean": {"r²SCAN": {"100 T nm": 0.33, "1000 T nm": 12.0}, "PBEsol": {"100 T nm": 0.36, "1000 T nm": 12.0}, "LAK": {"100 T nm": 0.32, "1000 T nm": 12.0}, "HSE06": {"100 T nm": 0.42, "1000 T nm": 13.0}}, "in_r²SCAN_at_100_T_nm": {"field along x": {"current along x": 0.08, "current along y": 0.17, "current along z": 0.58}, "field along y": {"current along x": 0.14, "current along y": 0.19, "current along z": 0.77}, "field along z": {"current along x": 0.25, "current along y": 0.51, "current along z": 0.73}}}, "Fermi_surface": {"r²SCAN": {"rho_lambda_1e-16_ohm_m2": {"along a": 4.22, "along b": 6.59, "along c": 19.7, "mean": 6.83}, "mean_speed_1e5_m_s": 4.11, "ballistic_conductance_1e15_S_m2": {"(001)": 0.596, "(100)": 1.49, "(010)": 1.15, "(110)": 1.37, "(101)": 1.42, "(011)": 1.06, "(111)": 1.33}}, "PBEsol": {"rho_lambda_1e-16_ohm_m2": {"along a": 4.26, "along b": 6.43, "along c": 18.3, "mean": 6.75}, "mean_speed_1e5_m_s": 3.93, "ballistic_conductance_1e15_S_m2": {"(001)": 0.622, "(100)": 1.48, "(010)": 1.17, "(110)": 1.38, "(101)": 1.42, "(011)": 1.08, "(111)": 1.34}}, "LAK": {"rho_lambda_1e-16_ohm_m2": {"along a": 4.18, "along b": 6.95, "along c": 20.9, "mean": 6.96}, "mean_speed_1e5_m_s": 4.14, "ballistic_conductance_1e15_S_m2": {"(001)": 0.57, "(100)": 1.5, "(010)": 1.11, "(110)": 1.35, "(101)": 1.43, "(011)": 1.02, "(111)": 1.31}}, "HSE06": {"rho_lambda_1e-16_ohm_m2": {"along a": 4.25, "along b": 6.63, "along c": 15.0, "mean": 6.63}, "mean_speed_1e5_m_s": 5.46, "ballistic_conductance_1e15_S_m2": {"(001)": 0.686, "(100)": 1.48, "(010)": 1.14, "(110)": 1.38, "(101)": 1.43, "(011)": 1.07, "(111)": 1.35}}}, "at_0_K": {"Hall_coefficient_1e-10_m3_C": {"r²SCAN": {"equal_mean_free_paths": {"field along a": 0.433, "field along b": -0.298, "field along c": 0.764, "mean": 0.3}, "equal_relaxation_times": {"field along a": 1.63, "field along b": -0.403, "field along c": 0.81, "mean": 0.679}}}, "largest_change_of_a_component_with_finer_meshes_and_sheets_in_r²SCAN": {"equal_mean_free_paths": {"1e-10_m3_C": 0.001, "percent_of_the_largest_component": 0.1}, "equal_relaxation_times": {"1e-10_m3_C": 0.002, "percent_of_the_largest_component": 0.1}}}, "copper_calculated_likewise": {"Hall_coefficient_at_295_K_1e-10_m3_C": {"with_the_phonons'_scattering": {"r²SCAN": -0.399, "PBEsol": -0.389, "RPBE": -0.477}, "equal_mean_free_paths": {"r²SCAN": -0.357, "PBEsol": -0.358, "LAK": -0.35, "HSE06": -0.375}, "equal_relaxation_times": {"r²SCAN": -0.452, "PBEsol": -0.453, "LAK": -0.444, "HSE06": -0.472}}, "transverse_magnetoresistance_at_100_T_nm_percent": {"r²SCAN": 0.027, "PBEsol": 0.027, "LAK": 0.027, "HSE06": 0.028}}, "structure_in_r²SCAN": {"conventional_cell": {"lengths_A": [2.502, 3.5327, 7.534], "angles_deg": [90.0, 90.0, 90.0]}, "primitive_vectors_A": [[-1.251, 1.7664, 3.767], [1.251, -1.7664, 3.767], [1.251, 1.7664, -3.767]], "fractional_sites": [["V", 0.0, 0.0, 0.0], ["Ni", 0.3318, 0.3318, 0.0], ["Ni", 0.6682, 0.6682, 0.0]]}, "notes_on_the_results": {"doubts": ["In HSE06 the program warned of a possible lower state, with a gap or unpaired spins, though true metals can get that warning too. None was searched for.", "For a field along at least one axis, the Hall coefficient's sign depends on the scattering.", "In r²SCAN its ρλ differs 4.7-fold between directions, so a polycrystal's Hall coefficient can lie far from this mean."]}, "run_times": ["r²SCAN relaxation of the crystal, with a search for lower electronic states, in our DFT code (3 atoms): 1,203 s on 32 vCPUs (Intel Xeon).", "r²SCAN Fermi sheets at 295 K, with their orbits in a magnetic field, in our DFT code (3 atoms): 139 s on 16 vCPUs (Intel Xeon).", "r²SCAN Fermi sheets at 0 K, with their orbits in a magnetic field, in our DFT code, 2 runs (3 atoms): 44 to 49 s each on 16 vCPUs (AMD EPYC 9755, AMD EPYC 9R45).", "PBEsol Fermi sheets at 295 K, with their orbits in a magnetic field, in our DFT code (3 atoms): 208 s on 16 vCPUs (Intel Xeon).", "LAK Fermi sheets at 295 K, with their orbits in a magnetic field, in our DFT code (3 atoms): 85 s on 16 vCPUs (AMD EPYC).", "HSE06 Fermi sheets at 295 K, with their orbits in a magnetic field, in our DFT code (3 atoms): 141 s on 16 vCPUs (AMD EPYC).", "r²SCAN phonons and their Hall coefficient, in our DFT code (3 atoms): 6,924 s on 32 vCPUs (Intel Xeon).", "PBEsol relaxation of the crystal, with a search for lower electronic states, in our DFT code (3 atoms): 207 s on 32 vCPUs (AMD EPYC).", "PBEsol phonons and their Hall coefficient, in our DFT code (3 atoms): 3,919 s on 32 vCPUs (Intel Xeon).", "RPBE relaxation of the crystal, with a search for lower electronic states, in our DFT code (3 atoms): 234 s on 32 vCPUs (AMD EPYC).", "RPBE phonons and their Hall coefficient, in our DFT code (3 atoms): 4,139 s on 32 vCPUs (AMD EPYC)."]}